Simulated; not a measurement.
{"formula": "MgNi2In", "space_group": "Fm-3m", "property": "plasma frequency and Fermi velocity", "method": {"name": "r²SCAN", "program": "The DFT code and BoltzTraP2 26.3.1", "known_error": "In our tests on 28 metals, its plasma frequencies missed the measured ones by 13% in the median and were mostly too high, most of all in the magnets Fe and FeSn, at 1.7 and 2.6 times the measured."}, "notes": ["BoltzTraP2 interpolated the bands from 120 irreducible k-points. The sums over the Fermi surface are at 300 K, without spin–orbit coupling. The plasma frequency is Drude's, unscreened. All electrons are taken to have one mean free path λ, which isn't calculated. Correlations that make electrons heavier are left out."], "values": {"plasma_frequency_eV": 6.52, "rms_fermi_velocity_1e5_m_per_s": 6.44, "resistivity_times_mean_free_path_1e-16_ohm_m2": 7.65}, "structure": {"cell": {"a": 6.118}, "sites": [["Mg", "4a", 0, 0, 0], ["Ni", "8c", 0.25, 0.25, 0.25], ["In", "4b", 0.5, 0.5, 0.5]], "relaxed_in": "r²SCAN", "starting_structure": "a calculated one from the Materials Project"}, "ground_state": {"method": "r²SCAN", "program": "dft", "energy_above_hull_meV_per_atom": 15, "magnetic_order": "none"}, "run_times": {"this_property": ["r²SCAN single point with band energies, 3 runs (4 atoms, 9×9×9 k-mesh): from 3 s (bands at 56 k-points) to 8 s (bands at 320 k-points) on 4 vCPUs (AMD EPYC), summing to 15 s.", "BoltzTraP2, band interpolation and Boltzmann transport, 2 runs (4 atoms, 3 bands): 9 s (56 irreducible k-points) and 10 s (120 irreducible k-points) on 4 vCPUs (Intel Xeon).", "Together these used 2.3 vCPU-minutes."]}}